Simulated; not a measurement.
{"formula": "Ti3Co2Zn", "space_group": "P4/mmm", "property": "magnetocrystalline anisotropy and orbital moments", "method": {"name": "r²SCAN with spin–orbit coupling, in the projected form, by second variation, summed by tetrahedra", "program": "dft", "known_error": "On 20 ferromagnetic metals in our tests, given their measured structures and orders, it had the measured easy direction for 16 and the anisotropy constant within a factor of two for 10, but another order can reverse its sign. r²SCAN has no unique form for spins that can tilt. On 60 random magnets with small cells, in the DFT code but with smearing, older PAW data and coarser k-meshes, the spin–orbit part in its multicollinear form, which we trust less, differed from the projected form's by a median of 21%, and had the other sign for 6. In the projected form, second variation came within 10% of self-consistent runs for 56 of the 58 of those that had both."}, "notes": ["The anisotropy is for 0 K, and includes the dipolar energy. We haven't tested the orbital moments against measurements.", "An element's sites are numbered as they come in the structure.", "The remaining notes are on the crystal's structure and ground state.", "r²SCAN puts the magnetic metals Cr, Fe and Co too low in energy beside many of their compounds, so one that has been made can seem unstable, most of all where that element is among its competing phases.", "r²SCAN can give a metal moments that are too large, or that the real one lacks, and can choose the wrong order."], "caution": "Some of these results are doubtful; see the notes after them.", "structure": {"cell": {"a": 3.001, "c": 9.326}, "sites": [["Ti", "1a", 0, 0, 0], ["Ti", "2g", 0, 0, 0.3197], ["Co", "2h", 0.5, 0.5, 0.1622], ["Zn", "1d", 0.5, 0.5, 0.5]], "relaxed_in": "r²SCAN", "starting_structure": "a calculated one from the Alexandria database"}, "values": {"anisotropy_constant_MJ_per_m3": -0.069, "anisotropy_energy_meV_per_magnetic_atom": -0.018, "easy_plane_at_right_angles_to": "c", "direction_is_clear_of_the_k_point_error": true, "orbital_moments_μB": {"spins along c": {"Ti1": -0.012, "Ti2": 0.002, "Co": 0.043}, "spins along a": {"Ti1": -0.01, "Ti2": 0.003, "Co": 0.044}}}, "ground_state": {"method": "r²SCAN", "program": "dft", "energy_above_hull_meV_per_atom": 26, "magnetic_order": "antiferromagnetic"}, "notes_on_the_results": {"notes": ["In the calculated order, spins are parallel out to 6.00 Å, and opposed in all of the Co–Co pairs at 6.30 Å and in none at 6.71 Å. The real crystal's pattern can be another.", "Spin–orbit coupling is added to the collinear state by second variation. In r²SCAN the spin moments within atomic spheres are Ti1 ±0.32, Ti2 ±0.17, Co ±1.45 μB. The magnetic atoms are taken to be those of Co.", "The spins lie in the plane at right angles to c. Along c they cost 0.0180 meV per magnetic atom more, so K = −0.069 MJ/m³, to within about 0.004 from the k-points and how they are summed.", "In meV per magnetic atom, the energy along a less that along c is made of +0.0032 from spin–orbit coupling in second variation with smearing, −0.0019 from removing the smearing and −0.0193 from the dipolar fields between the atoms (without a sample's shape). Half the change in each element's spin–orbit energy is Ti +0.0060, Co +0.0054, Zn −0.0084. That splits what two elements cause together equally between them, and would add up to the first part if second order were exact. The shares leave out what removing the smearing adds, so they are at best a rough guide to which element causes the anisotropy.", "Orbital moments are means over a site's atoms, projected on orthogonalised (Löwdin) atomic orbitals, in second variation, and positive where parallel to the atom's spin.", "The elements' parts nearly cancel, so second variation may be far off a self-consistent result.", "The dipolar part is summed over the spin density of the run without spin–orbit coupling. It leaves out each atom's field on itself, taking an atom to be all the points that lie nearest to it.", "In its projected form, r²SCAN sees the spin density only along the direction that is being tested, so a tilt of the spins away from that direction has no exchange field.", "The finest k-mesh has 1,936 points. The directions' energies are summed on it by tetrahedra, which have no smearing but converge more slowly with the k-mesh. The density, the spin and orbital moments and the elements' shares have a Gaussian smearing of 0.1 eV. The PAW data and the cutoff, of 561 eV, are the defaults of the DFT code."]}, "run_times": {"this_property": ["r²SCAN single point (12 atoms, 242 k-points, spin-polarised): 47 s on 4 vCPUs (Intel Xeon).", "NumPy and SciPy, dipolar sum over the spin density: 10 s on 4 vCPUs (Intel Xeon).", "r²SCAN single point with force-theorem magnetic anisotropy, continued from the converged state, 2 runs (12 atoms, 242 k-points, spin-polarised): 3.0 min and 10 min (1,936-point k-mesh for the non-self-consistent bands) on 4 vCPUs (Intel Xeon).", "Together these used 57 vCPU-minutes."]}}